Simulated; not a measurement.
{"formula": "TlAgPdF6", "space_group": "P4_2nm", "property": "Bader charges", "method": {"name": "r²SCAN, with Bader's analysis of the density", "program": "our DFT code", "known_error": "In our tests on over 100 crystals, our DFT code's and VASP's mean charges of an element differed by 0.01 e in the median, and by about 0.3 e at most, in perchlorates, where our DFT code's match a calculation with all the electrons."}, "notes": ["A Bader charge is not an oxidation state: in a salt it's usually smaller, and in an alloy it also counts how the atoms share the space.", "Our own script averages the atoms' charges, and gives any maximum of the density on a bond between two like atoms of a non-metal or metalloid to those atoms.", "The values leave out spin–orbit coupling.", "The remaining notes are on the crystal's structure and ground state.", "r²SCAN puts Cu's and Ag's filled d levels too high, so such a compound's gap is typically 1 to 2 eV too narrow, and can close."], "values": {"mean_charges_e": {"Tl": 0.99, "Ag": 0.9, "Pd": 1.83, "F": -0.62}, "mean_basin_volumes_Å3": {"Tl": 27.6, "Ag": 20.8, "Pd": 10.9, "F": 15.4}}, "structure": {"cell": {"a": 5.389, "c": 10.61}, "sites": [["Tl", "2a", 0, 0, 0], ["Ag", "2a", 0, 0, 0.3175], ["Pd", "2a", 0, 0, 0.6605], ["F", "4c", 0.1661, 0.1661, 0.5228], ["F", "4c", 0.186, 0.186, 0.7863], ["F", "4c", 0.2453, 0.2453, 0.1677]], "relaxed_in": "r²SCAN", "starting_structure": "a calculated one from the Alexandria database"}, "ground_state": {"method": "r²SCAN", "program": "our DFT code", "energy_above_hull_meV_per_atom": 63, "magnetic_order": "none"}, "run_times": {"this_property": ["Our DFT code, r²SCAN single point with Bader charges (18 atoms, 128 k-points): 46 s on 4 vCPUs (Intel Xeon)."]}}